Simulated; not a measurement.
{"material": "amorphous SiO₂/largely crystalline HfO₂ with an oxide layer of Mg", "family": "dipole layers between amorphous silica and largely crystalline hafnia", "design": {"dopant": "Mg", "codopant": null, "share": 50}, "added_cations_1e14_per_cm2": {"Mg": 7.26}, "method": "Learned potentials made this structure. NEP89 quenched the two films, and PET-MAD relaxed them, and then, with every mass set to 25 u, melted the middle of the stack at 5000 K, held it at 3200 K for 4.5 ps, cooled it to 1400 K in 9 ps and then to 100 K, and relaxed it. r²SCAN at 500 eV (PAW, Γ point, dipole correction) then relaxed it for up to 12 steps, towards 0.12 eV/Å. Atoms tagged 0 stayed where the potentials put them, and those tagged 2 moved as one body. A threshold shift is the vacuum step of a blank, which is the same stack with a layer of HfO₂, less this stack's.", "check_against_measurements": "This method missed its check: for six elements, differences between mean shifts were 0.32 V off, where 0.25 was allowed and predicting no change gives 0.44. That supports a large change's direction, and not its size. The other quantities are unchecked.", "limits": "There is no silicon channel, gate metal or fixed charge, and the layer was put at the interface by hand. The potentials have no explicit long-range electrostatics. PET-MAD's energies favour large dipoles more than r²SCAN's do, so it probably exaggerates differences between layers. The slab's free faces can set its gap.", "note": "This is one small glass. Its step scatters by about 0.8 V from glass to glass, so only the mean of many is a prediction. A state's shares are as the DFT code divides it among the atoms, and another division would give other shares.", "caution": "Some of these results are doubtful; see the notes after them.", "zero_of_the_shifts": "The blank only adds HfO₂ to HfO₂, which should shift nothing, yet its vacuum step lies 0.26 ± 0.05 V from that of the stack with no layer, for an unknown cause. So the zero of these shifts is unsure by about that much, and those from the blank were mostly more negative than the measured ones.", "threshold_shift_of_all_cells_V": {"mean": -0.404, "standard_error": 0.085, "cells": 128, "mean_from_the_stack_with_no_layer": -0.139}, "r2SCAN": {"vacuum_step_hafnia_less_silica_eV": -0.131, "slab_gap_eV": 3.879, "highest_filled_state_shares": {"O": 0.96, "Si": 0.0, "Hf": 0.04, "Mg": 0.0}, "lowest_empty_state_shares": {"O": 0.63, "Si": 0.2, "Hf": 0.06, "Mg": 0.11}, "threshold_shift_V": -1.428, "largest_force_left_eV_per_angstrom": 0.874, "dopants": {"Mg": {"effective_coordination_number": 4.07, "oxygen_bond_angstrom": 2.008, "share_of_its_oxygens_on_Si": 0.69, "share_of_its_oxygens_on_Hf": 0.45}}, "Si_O_Si_bridges": 39, "oxygens_on_one_Si": 18, "O_O_bonds": 0}, "structure_from_the_learned_potentials": {"cell_angstrom": [10.5, 10.5, 28.0], "elements": "O O Si O O O O Si Si O O Si O O O Si O O Si Si Si O O Si O O O Si O O Si Si O O O O O Si Si O O O Si Si O O Si O O Si O O O O O O O O O Si O Si Si O O O O Si Si O O Si O Hf O Hf O Hf Hf O O Hf Hf O O O O Hf O O O O O O O Hf O Hf O Hf O Hf O O Hf O O Hf O O O Hf O Hf O O O O O Hf O O O Hf O O O O Hf Hf O Hf Hf Hf O O O Hf O O O O O Hf Mg O O O Mg O O Mg Mg Mg Mg O Mg O Mg O", "tags": "0111010001010011100100100000110011000100101011101110101000011010111101111122111211212222112221121111121221112222222211111211121212211212222112221111111111111111", "positions_angstrom": [[2.293, 9.936, 7.169], [7.791, 0.558, 10.051], [7.041, 8.182, 12.089], [3.162, 5.0, 11.017], [10.026, 10.475, 7.374], [0.694, 8.689, 16.354], [7.614, 9.796, 6.066], [3.198, 8.731, 6.575], [0.568, 2.601, 8.642], [7.249, 6.943, 13.113], [9.346, 1.275, 5.278], [3.893, 1.372, 11.017], [1.461, 1.271, 8.65], [9.196, 4.045, 5.409], [4.022, 4.341, 15.132], [7.131, 6.678, 9.456], [8.701, 8.532, 11.811], [6.15, 9.936, 8.221], [1.002, 10.329, 8.069], [4.336, 2.983, 15.908], [3.392, 6.002, 7.451], [3.493, 7.612, 7.728], [6.185, 7.64, 10.763], [0.441, 7.893, 5.775], [5.853, 1.203, 6.26], [0.282, 7.858, 7.416], [1.754, 5.787, 7.518], [6.083, 5.442, 6.717], [8.153, 7.787, 9.036], [5.05, 0.357, 10.437], [0.398, 6.431, 8.227], [9.341, 2.633, 6.198], [7.445, 5.425, 10.359], [2.588, 6.271, 13.934], [2.081, 8.043, 5.503], [0.166, 2.857, 7.1], [4.703, 9.292, 6.093], [3.028, 4.074, 9.708], [6.062, 10.117, 6.605], [10.09, 9.16, 5.193], [5.608, 6.588, 15.061], [6.029, 2.026, 8.72], [9.984, 8.515, 12.866], [9.2, 10.286, 5.969], [0.718, 9.661, 9.612], [1.485, 3.754, 9.294], [0.963, 0.01, 11.059], [9.614, 5.577, 7.631], [0.671, 9.398, 12.215], [6.21, 5.854, 13.745], [9.654, 2.49, 9.44], [6.267, 6.156, 8.16], [1.06, 0.632, 14.89], [4.55, 5.86, 6.25], [2.455, 0.594, 11.22], [10.116, 6.56, 5.263], [7.469, 5.895, 5.943], [5.995, 3.833, 6.721], [8.076, 2.392, 7.178], [6.287, 0.563, 9.388], [7.596, 1.078, 14.242], [9.087, 5.544, 6.054], [8.872, 1.705, 10.629], [3.85, 4.76, 8.421], [2.845, 7.714, 11.72], [8.787, 7.32, 16.285], [8.915, 10.038, 16.588], [1.905, 7.049, 12.76], [6.465, 2.39, 7.203], [8.073, 2.581, 11.675], [0.396, 6.721, 9.766], [9.595, 8.633, 16.002], [9.43, 1.621, 18.6], [8.179, 0.001, 18.509], [4.651, 0.314, 20.797], [8.143, 1.576, 22.376], [1.716, 3.503, 13.648], [1.237, 5.136, 18.457], [5.682, 0.752, 13.65], [6.389, 2.727, 22.805], [3.7, 2.626, 10.039], [1.079, 8.752, 18.409], [9.889, 4.162, 21.274], [7.179, 4.521, 13.821], [4.65, 5.564, 20.792], [9.896, 0.286, 22.75], [1.14, 0.319, 20.793], [4.645, 6.824, 22.373], [2.965, 8.906, 19.101], [9.622, 2.546, 15.063], [9.899, 7.977, 22.803], [8.146, 8.292, 20.99], [4.648, 8.291, 20.985], [6.354, 9.582, 19.124], [4.258, 0.193, 17.442], [4.644, 1.576, 22.376], [6.196, 8.862, 16.513], [4.836, 8.706, 17.956], [1.437, 0.298, 17.637], [7.694, 2.992, 15.022], [4.668, 3.204, 17.509], [1.141, 1.577, 22.375], [2.968, 5.747, 17.421], [1.14, 3.043, 20.983], [1.142, 6.827, 22.37], [4.237, 10.288, 14.533], [5.638, 2.285, 15.161], [1.162, 2.643, 15.204], [6.4, 0.286, 22.748], [4.643, 3.038, 20.981], [2.893, 5.534, 22.735], [9.896, 9.414, 21.277], [8.139, 5.57, 20.793], [2.892, 4.157, 21.271], [8.141, 3.042, 20.985], [1.135, 5.567, 20.79], [9.529, 9.051, 14.319], [2.853, 4.322, 19.316], [6.872, 1.623, 18.507], [2.65, 10.347, 15.955], [1.13, 3.32, 17.27], [2.893, 7.974, 22.801], [2.921, 1.797, 19.307], [4.583, 5.076, 18.591], [9.969, 4.127, 19.148], [6.394, 5.534, 22.749], [6.393, 4.216, 19.203], [6.393, 7.976, 22.807], [1.05, 1.874, 18.75], [6.399, 9.409, 21.279], [8.151, 0.319, 20.794], [4.757, 1.418, 18.855], [8.124, 3.295, 18.601], [6.392, 4.161, 21.276], [10.171, 0.947, 11.316], [9.891, 2.728, 22.803], [2.893, 0.285, 22.743], [8.145, 6.824, 22.377], [2.892, 2.726, 22.801], [3.087, 1.934, 15.797], [9.836, 9.441, 19.163], [1.146, 8.294, 20.979], [9.89, 5.535, 22.745], [2.896, 9.41, 21.276], [3.513, 6.269, 15.671], [4.552, 1.876, 12.426], [5.503, 6.746, 18.001], [6.25, 9.333, 12.919], [5.14, 8.597, 14.94], [5.137, 5.437, 12.626], [0.293, 7.094, 12.935], [7.23, 4.237, 11.733], [4.353, 6.59, 11.189], [3.331, 4.438, 13.156], [9.464, 0.564, 14.835], [7.773, 3.865, 16.763], [9.738, 8.24, 9.872], [3.514, 8.406, 16.219], [6.944, 7.061, 16.624], [0.526, 6.904, 18.358]]}, "structure_after_r2SCAN": {"cell_angstrom": [10.5, 10.5, 28.0], "elements": "O O Si O O O O Si Si O O Si O O O Si O O Si Si Si O O Si O O O Si O O Si Si O O O O O Si Si O O O Si Si O O Si O O Si O O O O O O O O O Si O Si Si O O O O Si Si O O Si O Hf O Hf O Hf Hf O O Hf Hf O O O O Hf O O O O O O O Hf O Hf O Hf O Hf O O Hf O O Hf O O O Hf O Hf O O O O O Hf O O O Hf O O O O Hf Hf O Hf Hf Hf O O O Hf O O O O O Hf Mg O O O Mg O O Mg Mg Mg Mg O Mg O Mg O", "tags": "0111010001010011100100100000110011000100101011101110101000011010111101111122111211212222112221121111121221112222222211111211121212211212222112221111111111111111", "positions_angstrom": [[2.293, 9.936, 7.169], [7.824, 0.54, 10.074], [7.446, 7.71, 11.909], [2.994, 5.043, 11.003], [10.026, 10.475, 7.374], [0.987, 7.893, 16.007], [7.614, 9.796, 6.066], [3.198, 8.731, 6.575], [0.568, 2.601, 8.642], [7.584, 6.352, 12.764], [9.346, 1.275, 5.278], [3.92, 1.357, 11.044], [1.461, 1.271, 8.65], [9.196, 4.045, 5.409], [4.45, 3.785, 14.88], [7.441, 6.574, 9.241], [9.052, 8.061, 11.565], [6.15, 9.936, 8.221], [1.002, 10.329, 8.069], [4.705, 2.359, 15.549], [3.392, 6.002, 7.451], [3.493, 7.612, 7.728], [6.555, 7.303, 10.57], [0.441, 7.893, 5.775], [5.853, 1.203, 6.26], [0.282, 7.858, 7.416], [1.754, 5.787, 7.518], [6.083, 5.442, 6.717], [8.25, 7.827, 8.697], [5.148, 0.359, 10.494], [0.398, 6.431, 8.227], [9.341, 2.633, 6.198], [8.052, 5.253, 9.913], [2.985, 5.626, 13.518], [2.081, 8.043, 5.503], [0.166, 2.857, 7.1], [4.703, 9.292, 6.093], [2.985, 4.073, 9.693], [6.062, 10.117, 6.605], [10.09, 9.16, 5.193], [5.83, 6.129, 14.696], [6.029, 2.026, 8.72], [10.453, 7.899, 12.514], [9.2, 10.286, 5.969], [0.801, 9.584, 9.53], [1.465, 3.77, 9.269], [1.09, -0.188, 11.023], [9.614, 5.577, 7.631], [0.937, 9.075, 12.018], [6.455, 5.345, 13.462], [9.708, 2.414, 9.505], [6.267, 6.156, 8.16], [1.412, -0.027, 14.534], [4.55, 5.86, 6.25], [2.537, 0.5, 11.117], [10.116, 6.56, 5.263], [7.469, 5.895, 5.943], [5.995, 3.833, 6.721], [8.076, 2.392, 7.178], [6.334, 0.564, 9.383], [7.884, 0.44, 13.759], [9.087, 5.544, 6.054], [9.001, 1.564, 10.695], [3.85, 4.76, 8.421], [3.389, 7.477, 11.621], [9.05, 6.587, 15.879], [9.241, 9.3, 16.177], [2.44, 6.306, 12.187], [6.465, 2.39, 7.203], [8.296, 2.478, 11.783], [0.414, 6.738, 9.746], [9.909, 7.878, 15.624], [9.731, 0.791, 18.215], [8.455, -0.825, 18.1], [4.965, -0.525, 20.393], [8.457, 0.737, 21.972], [2.059, 2.884, 13.267], [1.552, 4.391, 18.076], [5.927, 0.295, 13.234], [6.703, 1.888, 22.401], [3.701, 2.681, 10.128], [1.371, 7.98, 18.014], [10.203, 3.323, 20.87], [7.464, 4.112, 13.707], [4.964, 4.725, 20.388], [10.21, -0.554, 22.346], [1.454, -0.52, 20.389], [4.959, 5.984, 21.969], [3.269, 8.124, 18.709], [9.982, 1.842, 14.557], [10.213, 7.138, 22.399], [8.46, 7.453, 20.586], [4.962, 7.452, 20.581], [6.717, 8.696, 18.775], [4.582, -0.464, 17.136], [4.958, 0.737, 21.972], [6.542, 8.263, 16.219], [5.134, 8.035, 17.634], [1.753, -0.433, 17.262], [8.082, 2.365, 14.5], [4.988, 2.501, 17.152], [1.455, 0.738, 21.971], [3.255, 5.091, 17.074], [1.454, 2.204, 20.579], [1.456, 5.988, 21.966], [4.594, 9.787, 14.164], [6.01, 1.688, 14.786], [1.49, 1.979, 14.803], [6.714, -0.553, 22.344], [4.957, 2.199, 20.577], [3.207, 4.695, 22.331], [10.21, 8.575, 20.873], [8.453, 4.73, 20.389], [3.206, 3.318, 20.867], [8.455, 2.204, 20.581], [1.449, 4.728, 20.386], [9.898, 8.299, 13.973], [3.188, 3.546, 18.904], [7.167, 0.802, 18.173], [3.006, 9.745, 15.627], [1.441, 2.579, 16.854], [3.207, 7.135, 22.397], [3.18, 1.032, 18.971], [4.894, 4.37, 18.209], [10.311, 3.262, 18.746], [6.708, 4.695, 22.345], [6.692, 3.411, 18.795], [6.707, 7.137, 22.403], [1.31, 1.146, 18.366], [6.713, 8.57, 20.875], [8.465, -0.52, 20.39], [5.03, 0.807, 18.528], [8.428, 2.456, 18.19], [6.706, 3.322, 20.872], [10.246, 0.681, 11.301], [10.205, 1.889, 22.399], [3.207, -0.554, 22.34], [8.459, 5.985, 21.973], [3.206, 1.887, 22.397], [3.445, 1.333, 15.404], [10.115, 8.621, 18.751], [1.46, 7.455, 20.575], [10.204, 4.696, 22.341], [3.21, 8.571, 20.872], [3.751, 5.767, 15.33], [4.613, 1.77, 12.442], [5.771, 6.052, 17.595], [6.602, 8.792, 12.719], [5.504, 8.123, 14.61], [5.514, 4.92, 12.205], [0.815, 6.544, 12.394], [7.917, 4.366, 11.56], [4.811, 6.366, 10.991], [3.744, 3.8, 13.024], [9.778, -0.148, 14.478], [8.169, 2.968, 16.336], [9.762, 8.284, 9.664], [3.835, 7.83, 15.842], [7.218, 6.437, 16.272], [0.79, 6.132, 18.007]]}, "notes_on_the_results": {"known_limit": "The melt's height was fixed by an assumed volume for each oxide, mostly near its crystal's, so the added thickness largely repeats that input, and says little about which volumes suit a glass. Also, the blank's own HfO₂ opens about two Si–O–Si bridges a cell, and leaves about four more oxygens on one Si, so a gain in bridges against the blank needn't mean that a layer makes any. "}, "run_times": ["melt and quench of 2 cells with the learned potential PET-MAD, 64 runs (160 atoms): 1,959 to 4,689 s each on 4 vCPUs (AMD EPYC, Intel Xeon).", "r²SCAN relaxation, 128 runs (160 atoms): 95 to 532 s each on 16 vCPUs (AMD EPYC, Intel Xeon).", "HSE06 single point, 4 runs (160 atoms): 400 to 609 s each on 16 vCPUs (AMD EPYC, Intel Xeon)."]}